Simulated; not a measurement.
{"formula": "BaSrInNbO6", "space_group": "F-43m", "property": "spin–orbit splittings at the band edges", "method": {"name": "r²SCAN with spin–orbit coupling", "program": "dft", "known_error": "In our tests on 11 semiconductors with no atom heavier than tellurium, r²SCAN's split-off energies were typically 5% under the measured ones (in Carrier and Wei, arXiv:cond-mat/0403409), while its gaps are usually too narrow, and its spin splittings have had only one test against measurement (Sakano et al., arXiv:1205.3005)."}, "notes": ["The bands, and so the gap, were made self-consistent with spin–orbit coupling, with no atom moved.", "The remaining notes are on the crystal's structure and ground state.", "In a wide-gap oxide of Ti, V, Nb, Ta, Mo or W, the gap in r²SCAN is typically 0 to 15% below the measured edge of absorption, by our tests."], "structure": {"cell": {"a": 8.243}, "sites": [["Ba", "4a", 0, 0, 0], ["Sr", "4b", 0.5, 0.5, 0.5], ["In", "4c", 0.25, 0.25, 0.25], ["Nb", "4d", 0.75, 0.75, 0.75], ["O", "24g", 0.5096, 0.25, 0.25]], "relaxed_in": "r²SCAN", "starting_structure": "a calculated one from the Materials Project"}, "values": {"r²SCAN_gap_without_the_coupling_eV": 4.1, "r²SCAN_gap_with_the_coupling_eV": 4.09, "valence_top_at": "Γ", "conduction_bottom_at": "X", "valence_split_off_energy_eV": 0.018, "valence_spin_splitting_meV": 0, "conduction_spin_splitting_meV": 0, "conduction_spin_splitting_coefficient_α_eV_Å": "under 0.05"}, "ground_state": {"method": "r²SCAN", "program": "dft", "energy_above_hull_meV_per_atom": 23, "magnetic_order": "none"}, "notes_on_the_results": {"notes": ["Without the coupling, the valence edge at Γ is a threefold level. With it, the edge there is fourfold, counting spins, and a twofold level lies 18 meV lower, which is the split-off energy.", "Without the coupling, the conduction edge isn't a threefold level that lies clear of the other bands, so it gets no split-off energy.", "Spins at the valence edge: the band's two branches lie within 1 meV of each other. At Γ the level is fourfold, or nearly, so no one linear coefficient describes it.", "Spins at the conduction edge: the band's two branches lie within 1 meV of each other. Near X they have no splitting that is linear in k, or one with a coefficient under 0.05 eV Å."]}, "run_times": {"this_property": ["r²SCAN+SOC single point with band energies (10 atoms, 4×4×4 k-mesh, with a search for the band edges over many further k-points): 17 s on 16 vCPUs (AMD EPYC)."]}}